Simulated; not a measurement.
{"formula": "La3MgAlS7", "space_group": "P6_3", "property": "large polarons", "method": {"name": "r²SCAN, by Fröhlich's model and Feynman's solution of it, from the band masses, the Born charges and the vibrations at Γ", "program": "dft", "known_error": "In our tests on six simple semiconductors and halides, the electrons' coupling lay within 20% of the value that follows from measurements in five (listed by Devreese, arXiv:cond-mat/0004497) and was half of it in CuCl (whose measured phonon we took from memory), and holes, edges of d or f bands and compounds of Pb, Bi or Po weren't tested."}, "notes": ["Masses are in electron masses, at the polar phonons' energy from each band edge, and α is the Fröhlich coupling. The model leaves out short-range forces, which can trap a carrier whatever its α.", "The remaining notes are on the crystal's structure and ground state.", "The gap in r²SCAN is typically 20 to 30% too narrow, by our tests."], "structure": {"cell": {"a": 10.251, "c": 6.116}, "sites": [["La", "6c", 0.1396, 0.376, 0], ["Mg", "2a", 0, 0, 0.2909], ["Al", "2b", "1/3", "2/3", 0.4201], ["S", "2b", "1/3", "2/3", 0.7834], ["S", "6c", 0.0886, 0.234, 0.5473], ["S", "6c", 0.1031, 0.5833, 0.2743]], "relaxed_in": "r²SCAN", "starting_structure": "a calculated one from the Materials Project"}, "values": {"electron_frohlich_coupling": 2.14, "electron_polaron_binding_meV": 75, "electron_polaron_mass_m_e": 1.5, "hole_frohlich_coupling": 2.11, "hole_polaron_binding_meV": 74, "hole_polaron_mass_m_e": 1.8, "mean_longitudinal_polar_phonon_meV": 34}, "ground_state": {"method": "r²SCAN", "program": "dft", "energy_above_hull_meV_per_atom": 0, "magnetic_order": "none"}, "notes_on_the_results": {"notes": ["ε∞ is 5.99 and ε₀ is 16.9, and 1/ε∞ − 1/ε₀, as a mean over directions, is 0.107. The longitudinal polar modes that screen most lie between 22 and 55 meV.", "Electrons, at K: the conductivity mass is 1.0, and α uses ⟨√m⟩² = 0.95. Summed over the polar modes, α is 2.14, and with a mean phonon of 34 meV the length √(ħ/2mω) is 10.8 Å. The polaron is bound by 75.5 meV, and its mass is 1.5.", "Holes, at Γ: the conductivity mass is 1.2, and α uses ⟨√m⟩² = 0.92, over 2 bands. Summed over the polar modes, α is 2.11, and with a mean phonon of 34 meV the length √(ħ/2mω) is 11.0 Å. The polaron is bound by 74.2 meV, and its mass is 1.8. The bands' mixing, which is left out, would make the polaron heavier. By direction and band, the masses run from about 0.29 to 1.7 or more, so one mass stands for them only roughly.", "Each band within 0.12 eV of an edge is calculated out to 0.4 Å⁻¹ from it, and interpolated smoothly between the calculated directions. The conductivity mass is from the carriers' mean squared speed in those bands, by Boltzmann's weights. Their kT is set to two fifths of the phonons' energy, so that a parabolic band's current would be carried at that energy.", "For the coupling and the range of masses, a band is taken as a parabola in each direction, which understates α and the polaron's mass where it flattens further out. Where it doesn't reach the phonons' energy, the parabola is fitted where it comes nearest to that, and is rough. In the coupling, a split-off band counts by its Boltzmann factor at 300 K, or is left out if it's over 0.04 eV away and flat in some direction. A polaron's mass is the conductivity mass times the factor that Feynman's whole solution gives for the ellipsoid that best fits its band."]}, "run_times": {"this_property": ["r²SCAN DFPT Γ-point phonons, permittivity and Born charges with their ground state (24 atoms, 36 k-points, further k-points of its own for the field's response): 2.2 min on 16 vCPUs (AMD EPYC).", "r²SCAN single point with band energies, 2 runs (24 atoms, 36 k-points): 32 s (bands at 49 k-points) and 39 s (bands at 71 k-points) on 16 vCPUs (AMD EPYC).", "r²SCAN single point with band energies (24 atoms, 36 k-points, bands at 1 k-point): 18 s on 4 vCPUs (AMD EPYC).", "Together these used 56 vCPU-minutes."]}}